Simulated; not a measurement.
{"formula": "NaTl2PuI6", "space_group": "R3", "property": "relaxed structure and formation energy", "method": {"name": "r²SCAN+U (U = 1 eV on Pu)", "program": "dft", "known_error": "On 18 oxides and halides of Np and Pu in our tests, each left out of the fit of its elements' energies, it missed measured formation enthalpies by 0.04 eV per atom on average, but, partly against estimated enthalpies, it put some halides 0.05 to 0.27 too low."}, "notes": ["A learned potential took the relaxation's first steps, and DFT finished it. No distortion of lower symmetry was looked for, except any that an order of spins or orbitals brings, so the crystal may be unstable against one.", "The values with spin–orbit coupling rest on a further run, with no atom moved and the spins started along c. All the others leave it out.", "The hull is built from a list of measured and predicted phases of these elements, in the same method. Most of those were relaxed by a learned potential and then loosely by DFT, which in a few left the potential's cell as it was.", "The energies of the metals with a U, and of O₂, F₂ and Cl₂, each have a shift that is fitted to measured formation enthalpies.", "The density takes Pu's mass number as 244.", "A label such as Tl1 counts that element's sites, in the structure's order.", "The formation energy is relative to bcc Na, hcp Tl, Pu's fitted energy and solid I₂.", "Our list of phases has no other structure of this formula, so none was compared.", "The moments on plutonium are the spins alone, without the orbital moment, which opposes the spin and is usually as large or larger. The real moments on plutonium, and their order, may be quite different, or they may vanish. With five 5f electrons plutonium's real moment is about 1 μB at most, and with six it is zero, so a larger spin here doesn't mean a larger real moment.", "Plutonium has no stable isotope, so this crystal is radioactive.", "The formation energy isn't corrected for spin–orbit coupling.", "In our tests on NpO₂ and PuO₂, the gap in r²SCAN+U was 0.9 to 1.4 eV too narrow (against the measured gaps in McCleskey et al., J. Appl. Phys. 113, 013515, 2013).", "r²SCAN+U can choose the wrong magnetic order, or give one to a crystal that really has none."], "caution": "Some of these results are doubtful; see the notes after them.", "values": {"formation_energy_eV_per_atom": -1.186, "energy_above_hull_meV_per_atom": 13, "band_gap_eV": 1.68, "gap_is_direct": false, "least_direct_gap_eV": 1.71, "density_g_per_cm3": 5.34, "volume_Å3_per_atom": 44.73, "magnetic_order": "ferromagnetic", "kind_of_order_is_decided_in_this_method": false, "net_moment_μB_per_formula_unit": 5.0, "band_gap_with_spin_orbit_eV": 1.64, "dimensions_of_bonding": 3, "is_polar": true, "nearest_neighbours_Å": {"Pu–I": 3.11, "Na–I": 3.18, "Tl–I": 3.53}, "neighbours": {"Na": "6 I (3 at 3.18 and 3 at 3.26 Å) [NaI₆ octahedron, angles 87 to 97°]", "Tl1": "6 I (3 at 3.53 and 3 at 3.55 Å) [TlI₆ octahedron, angles 76 to 110°]", "Tl2": "6 I (3 at 3.54 and 3 at 3.56 Å)", "Pu": "6 I (3 at 3.11 and 3 at 3.12 Å) [PuI₆ octahedron]", "I1": "1 Pu at 3.12 Å, 1 Na at 3.18 Å and 2 Tl at 3.53 and 3.56 Å", "I2": "1 Pu at 3.11 Å, 1 Na at 3.26 Å and 2 Tl at 3.54 and 3.55 Å"}, "lowest_mixture_of_other_formulas": [{"formula": "Tl3PuI6", "space_group": "P2_1/c", "share_of_atoms": 0.667, "formation_energy_eV_per_atom": -1.055, "structure_is_from": "Alexandria"}, {"formula": "NaI", "space_group": "Fm-3m", "share_of_atoms": 0.2, "formation_energy_eV_per_atom": -1.484, "structure_is_from": "the Materials Project"}, {"formula": "PuI3", "space_group": "R-3", "share_of_atoms": 0.133, "formation_energy_eV_per_atom": -1.49, "structure_is_from": "Alexandria"}], "energy_above_that_mixture_meV_per_atom": 13}, "structure": {"cell": {"a": 8.494, "c": 21.479}, "sites": [["Na", "3a", 0, 0, 0], ["Tl", "3a", 0, 0, 0.2046], ["Tl", "3a", 0, 0, 0.7107], ["Pu", "3a", 0, 0, 0.5044], ["I", "9b", 0.0191, 0.6179, 0.2589], ["I", "9b", 0.0658, 0.3329, 0.0919]], "relaxed_in": "r²SCAN+U (U = 1 eV on Pu)", "before_relaxation": {"source": "a calculated one from the Alexandria database", "space_group": "R3", "cell": {"a": 8.481, "c": 21.941}, "sites": [["Na", "3a", 0, 0, 0], ["Tl", "3a", 0, 0, 0.2017], ["Tl", "3a", 0, 0, 0.7077], ["Pu", "3a", 0, 0, 0.5048], ["I", "9b", 0.0223, 0.6209, 0.2586], ["I", "9b", 0.0682, 0.3368, 0.0923]]}}, "notes_on_the_results": {"notes": ["Another state ties with parallel spins, which are shown by convention.", "Through its 6 I, Na shares a face with 1 Tl, edges with 3 Tl, and corners with 3 Tl and 6 Pu. Through its 6 I, Tl1 shares a face with 1 Na, edges with 3 Pu, and corners with 3 Na and 6 Tl (Tl–I–Tl 115 to 120°). Through its 6 I, Tl2 shares a face with 1 Pu, edges with 3 Na, and corners with 6 Tl (Tl–I–Tl 115 to 120°) and 3 Pu. Through its 6 I, Pu shares a face with 1 Tl, edges with 3 Tl, and corners with 6 Na and 3 Tl.", "The magnetic order is undecided, since the lowest states are too close to rank with confidence. The spins lie 8.5 Å or more apart and hardly couple, so they would be paramagnetic at all but the lowest temperatures.", "The gap depends on the order: in r²SCAN+U and on the same k-points, another state, with opposed spins and no net moment, has a gap that is 0.07 eV wider.", "An order of the f orbitals strains the crystal by up to 0.3% and shifts atoms by up to 0.01 Å, which is averaged out in the structure that is given.", "Occupations of the f shells' natural orbitals, out of 1 for each spin, with U = 1 eV on Pu: Pu, majority 1.00 × 4, 0.99, 0.08 × 2 and minority 0.04 × 2, 0.03, 0.01 × 3, 0.00. These 5f orbitals are found without spin–orbit coupling, which would mix them, so the real states are combinations of them.", "The electrons with a U may settle in several states, and this is the lowest that a search found in this cell. The orbitals with a U have less symmetry than the starting structure, and the atoms were free to follow.", "The band gap is indirect, from a point near k = (0.3, −0.23, 0.13) to the zone-boundary point k = (0.5, 0, 0.5). Both edges of the gap belong to the majority spin. The least direct gap within one spin lies at a point near k = (0.37, −0.23, 0.2). Here k is in the reciprocal axes of the conventional cell."]}, "run_times": {"relaxation_and_ground_state": ["The learned potential PET-OMat, first guess at the structure, which DFT may not use (10 atoms): 8 s on 4 vCPUs (Intel Xeon).", "r²SCAN+U single point, 12 runs (10 atoms, spin-polarised): from 95 s to 9.2 min (both of those: 3×3×3 k-mesh) on 4 vCPUs (Intel Xeon), summing to 32 min.", "r²SCAN+U single point, 7 runs (20 atoms, 12 k-points, spin-polarised, light settings): 16 to 37 s each on 16 vCPUs, summing to 3.4 min.", "r²SCAN+U search for the lowest filling of the orbitals, 3 runs (10 atoms, spin-polarised, light settings): from 63 s to 8.2 min (both of those: 8 k-points) on 4 vCPUs (Intel Xeon), summing to 14 min.", "r²SCAN+U relaxation, 6 runs (spin-polarised): from 2.5 min (10 atoms, 3×3×3 k-mesh, 2 steps) to 9.3 min (10 atoms, 3×3×3 k-mesh, 10 steps) on 16 vCPUs, summing to 36 min.", "r²SCAN+U single point with band energies, 4 runs (10 atoms, spin-polarised): from 62 s (3×3×3 k-mesh, bands at 17 k-points) to 3.9 min (90 k-points, bands at 122 k-points) on 16 vCPUs (Intel Xeon), summing to 8.9 min.", "r²SCAN+U+SOC single point with band energies (10 atoms, 3×3×3 k-mesh, bands at 17 k-points): 11 min on 16 vCPUs (Intel Xeon).", "Together these used 19 vCPU-hours."]}}